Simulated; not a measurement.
{"formula": "Ag6ScF12", "space_group": "R-3", "property": "electric field gradients and quadrupole couplings", "method": {"name": "r²SCAN", "program": "dft", "known_error": "In our tests on 74 crystals, none a known magnet or with a U, 83 quadrupole couplings lay typically 10% from the measured ones, but small ones can be far off, and in four salts with nearly degenerate d orbitals Fe's Mössbauer splittings were mostly 1.6 to 3 times too large."}, "notes": ["The gradients are for atoms at rest. Vzz is the tensor's principal value of largest size. A coupling is the size of eQVzz/h, for the isotope's tabulated quadrupole moment Q (Stone, IAEA, INDC(NDS)-0833, 2021). A site's number counts its element's sites in the structure's order.", "The gradients are those of the magnetic state, whose order, uneven filling of the orbitals or slight distortion can give a site a gradient or an asymmetry that the structure's symmetry forbids. Where it makes a site's atoms differ, the largest is given. An NQR line leaves out the hyperfine field of that order, which would split it.", "The remaining notes are on the crystal's structure and ground state.", "Without a U, r²SCAN can turn an insulating oxide or halide with moments into a metal.", "r²SCAN can give a metal moments that are too large, or that the real one lacks, and can choose the wrong order."], "caution": "Some of these results are doubtful; see the notes after them.", "values": {"sites": {"Ag": {"Vzz_1e21_V_per_m2": 5.77, "asymmetry": 0.56}, "Sc": {"Vzz_1e21_V_per_m2": 1.37, "asymmetry": 0.0, "Vzz_axis": "along c", "isotope": "45Sc", "quadrupole_coupling_size_MHz": 7.3, "highest_NQR_line_MHz": 1.56}, "F1": {"Vzz_1e21_V_per_m2": 6.84, "asymmetry": 0.78}, "F2": {"Vzz_1e21_V_per_m2": 4.63, "asymmetry": 0.31}}}, "structure": {"cell": {"a": 10.192, "c": 9.331}, "sites": [["Ag", "18f", 0.0454, 0.2522, 0.6517], ["Sc", "3a", 0, 0, 0], ["F", "18f", 0.0155, 0.2337, 0.4031], ["F", "18f", 0.0426, 0.1829, 0.8819]], "relaxed_in": "r²SCAN", "starting_structure": "a calculated one from the Alexandria database"}, "ground_state": {"method": "r²SCAN", "program": "dft", "energy_above_hull_meV_per_atom": 9, "magnetic_order": "ferromagnetic", "kind_of_order_is_decided_in_this_method": false}, "notes_on_the_results": {"notes": ["At Ag, F1 and F2, a coarser mesh of k-points may change the gradient by up to a quarter, or by 0.04 × 10²¹ V/m² where it is small.", "The remaining notes are on the crystal's structure and ground state.", "The magnetic order is undecided, since the lowest states are too close to rank with confidence."]}, "run_times": {"this_property": ["r²SCAN single point with electric field gradients, 2 runs (19 atoms, spin-polarised): 39 s (325 k-points) and 89 s (800 k-points) on 16 vCPUs (AMD EPYC)."]}}